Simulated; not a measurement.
{"formula": "LiCl", "space_group": "Fm-3m", "property": "an insulator's onset of absorption, refractive index and limiting solar efficiency", "method": {"name": "an absorption spectrum, starting from the crystal as relaxed in r²SCAN", "program": "dft", "settings": {"gap": "own", "wavelength": 589, "thickness": 500}, "run_in": "r²SCAN", "by_quantity": ["optical gap: r²SCAN with independent particles and r²SCAN's gap, where absorption reaches 1 per μm", "birefringence: r²SCAN with independent particles and r²SCAN's gap, at 589 nm; in size", "birefringence: r²SCAN with independent particles and r²SCAN's gap, at long wavelengths; in size", "electronic permittivity: r²SCAN with independent particles and r²SCAN's gap", "refractive index: r²SCAN with independent particles and r²SCAN's gap, at 589 nm", "refractive index: r²SCAN with independent particles and r²SCAN's gap, at long wavelengths"], "in_general": "Direct transitions are summed as independent particles, usually on r²SCAN's bands, and all are moved by one shift, to the chosen method's least direct gap. Excitons, local fields, phonons and spin–orbit coupling are left out. Abbe numbers are typically a quarter too high, and absorption near the edge is often only half the measured. The DFT code gives the shifted dielectric function and the gap's transitions, from few k-points, since it interpolates by k·p theory. Our own scripts work out the absorption, indices, Kane energy and a film's limiting efficiency under NREL's ASTM G173 spectrum."}, "structure": {"cell": {"a": 5.113}, "sites": [["Li", "4a", 0, 0, 0], ["Cl", "4b", 0.5, 0.5, 0.5]], "relaxed_in": "r²SCAN", "starting_structure": "a measured one from the Crystallography Open Database"}, "values": {"photon_energy_at_which_absorption_reaches_1_per_μm_in_eV": 7.3, "height_of_the_onset_of_absorption_above_the_band_gap_in_eV": 0.01, "Kane_energy_of_the_transition_across_the_least_direct_gap_in_eV": 11.75, "spread_of_the_onset_of_absorption_between_polarisations_in_eV": 0, "absorption_coefficient_at_589_nm_in_per_μm": 0, "limiting_solar_efficiency_of_a_film_500_nm_thick_in_%": 0, "refractive_index_at_589_nm": 1.76, "refractive_index_at_589_nm_if_that_lies_below_the_direct_gap": 1.76, "long-wave_refractive_index_by_independent_particles": 1.74, "electronic_permittivity_by_independent_particles": 3.02, "birefringence_at_589_nm": 0, "birefringence_at_589_nm_if_that_lies_below_the_direct_gap": 0, "long-wave_birefringence_by_independent_particles": 0, "Abbe_number": 47.1}, "notes_on_the_results": {"notes": ["Optical spectrum by independent particles, in the DFT code with r²SCAN, without excitons, local fields, phonons or spin–orbit coupling. The least direct gap is the same as in r²SCAN, 7.29 eV. That is also its band gap.", "The transition across r²SCAN's least direct gap, at Γ, is allowed: its Kane energy 2|p|²/m is 11.75 eV, as a mean over polarisations. That is summed over the 3 transitions within about 0.03 eV of the lowest.", "Averaged over polarisations, absorption reaches 1 per μm (10⁴ cm⁻¹) at 7.30 eV, which is 0.01 eV above the band gap of 7.29 eV, and 10 per μm at 7.81 eV. At 589 nm (2.10 eV) there is none.", "Up to 14 eV, the mean ε₂ has peaks of 7.4 at 9.8 eV and 7.7 at 10.7 eV.", "With the ions held, the mean permittivity is 3.02 in the static limit, for a long-wave index of 1.74. At 589 nm the refractive index is 1.76. The index rises by 0.0162 from 656 to 486 nm, for an Abbe number of 47.1.", "So wide a gap takes little sunlight: a film 500 nm thick would have a limiting efficiency of 0.0%."]}, "run_times": {"this_calculation": ["r²SCAN single point with independent-particle optics, 2 runs (2 atoms, 8×8×8 k-mesh): 4 s (1 k-point for the optics, 6 empty bands) and 6 s (9 empty bands) on 4 vCPUs (Intel Xeon)."]}}